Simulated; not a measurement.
{"formula": "RhIr4Al5", "space_group": "P4/mmm", "property": "plasma frequency and Fermi velocity", "method": {"name": "r²SCAN", "program": "The DFT code and BoltzTraP2 26.3.1", "known_error": "In our tests on 28 metals, its plasma frequencies missed the measured ones by 13% in the median and were mostly too high, most of all in the magnets Fe and FeSn, at 1.7 and 2.6 times the measured."}, "notes": ["BoltzTraP2 interpolated the bands from 6446 irreducible k-points. The sums over the Fermi surface are at 300 K, without spin–orbit coupling. The plasma frequency is Drude's, unscreened. All electrons are taken to have one mean free path λ, which isn't calculated. Correlations that make electrons heavier are left out."], "structure": {"cell": {"a": 2.988, "c": 14.959}, "sites": [["Rh", "1a", 0, 0, 0], ["Ir", "2g", 0, 0, 0.1993], ["Ir", "2g", 0, 0, 0.3998], ["Al", "1d", 0.5, 0.5, 0.5], ["Al", "2h", 0.5, 0.5, 0.098], ["Al", "2h", 0.5, 0.5, 0.2991]], "relaxed_in": "r²SCAN", "starting_structure": "a calculated one from the Open Quantum Materials Database"}, "values": {"plasma_frequency_eV": 4.01, "rms_fermi_velocity_1e5_m_per_s": 6.87, "resistivity_times_mean_free_path_1e-16_ohm_m2": 25.7, "lowest_plasma_frequency_eV": 3.94, "highest_plasma_frequency_eV": 4.04, "resistivity_times_mean_free_path_along_best_axis_1e-16_ohm_m2": 23.5, "resistivity_times_mean_free_path_along_worst_axis_1e-16_ohm_m2": 31.7}, "ground_state": {"method": "r²SCAN", "program": "dft", "energy_above_hull_meV_per_atom": 0, "magnetic_order": "none"}, "notes_on_the_results": {"notes": ["The plasma frequency is 4.04 eV in the ab plane and 3.94 along c, with a root mean square of 4.01. On their own k-mesh, these sums have 0.17 states per eV and atom at the Fermi level.", "The resistivity times λ is 23.5 × 10⁻¹⁶ Ω m² in the ab plane and 31.7 along c, with a harmonic mean of 25.7."]}, "run_times": {"this_property": ["r²SCAN single point with band energies (10 atoms, 324 k-points, bands at 70 k-points): 14 s on 4 vCPUs (AMD EPYC).", "r²SCAN single point with band energies, 15 runs (10 atoms, 324 k-points): from 7 s (bands at 156 k-points) to 20 s (bands at 1,290 k-points) on 16 vCPUs (AMD EPYC), summing to 3.5 min.", "BoltzTraP2, band interpolation and Boltzmann transport, 5 runs (10 atoms, 11 bands): from 19 s (387 irreducible k-points) to 78 s (2,484 irreducible k-points) on 4 vCPUs (AMD EPYC), summing to 3.0 min.", "BoltzTraP2, band interpolation and Boltzmann transport (10 atoms, 11 bands, 6,446 irreducible k-points): 3.9 min on 32 vCPUs (AMD EPYC).", "Together these used 3.2 vCPU-hours."]}}